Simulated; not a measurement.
{"formula": "Ag3VSe3S", "space_group": "R3m", "property": "point defect", "of": {"defect": "interstitial Se"}, "method": {"name": "HSE06 supercell at one k-point, with the atoms held where r²SCAN+rVV10 left them after a search in PBEsol, and corrected for its size", "program": "VASP 6.6.1, with our DFT code for the band gap and the permittivities, and pydefect 0.10.1 for the correction"}, "notes": ["Charges from +2 to −2 were calculated, in a supercell of 48 atoms whose images lie 10.3 Å apart. There, at one mean-value k-point, away from Γ, VASP relaxed 23 defect structures with PBEsol, and then, with r²SCAN+rVV10, the best at each charge that the defect held. A relaxation stops, often at its first step in the second functional, once it is predicted to gain under 4 meV more in the first or 8 meV in the second, and that gain is counted. One that runs out of steps may have up to 50 meV left. The size correction (after Kumagai and Oba) uses a static permittivity of 6.5 to 6.9 by axis.", "Each charge's spin was chosen at a k-point that splits degenerate levels, and in PBEsol unless another came close there, so a higher one may be the true one. Only its likeliest places were calculated, so a lower one may have been missed. Only the nearest neighbours are listed, so longer bonds may be left out.", "The remaining notes are on the crystal's structure and ground state.", "r²SCAN+rVV10 puts Cu's and Ag's filled d levels too high, so such a compound's gap is typically 0.6 to 1.1 eV too narrow, and can close."], "caution": "Some of these results are doubtful; see the notes after them.", "structure": {"cell": {"a": 8.378, "c": 10.852}, "sites": [["Ag", "9b", 0.1674, 0.8326, 0], ["V", "3a", 0, 0, 0.1655], ["Se", "9b", 0.1562, 0.8438, 0.2374], ["S", "3a", 0, 0, 0.9614]], "relaxed_in": "r²SCAN+rVV10", "starting_structure": "a calculated one from the Open Quantum Materials Database"}, "values": {"host_band_gap_eV": 1.55, "stable_charges": [0, -1], "further_charges_may_be_stable": true, "transition_levels": [{"charges": "0/-1", "above_valence_band_eV": 0.5, "below_conduction_band_eV": 1.05}]}, "ground_state": {"method": "r²SCAN+rVV10", "program": "our DFT code", "energy_above_hull_meV_per_atom": 92, "magnetic_order": "none"}, "notes_on_the_results": {"notes": ["VASP then ran HSE06 on four of the defect's structures and on the perfect cell, with the atoms held. Those are the states that were stable in r²SCAN or might become so, and the hybrid hasn't tested any other charge. The valence-band top is the perfect cell's highest level, moved by r²SCAN's step from its k-point to the true top, and the gap of 1.5 eV is HSE06's by our DFT code.", "A carrier is widely spread in the hybrid. In so small a cell its exchange with itself and the size correction then make its level too deep, so that isn't settled.", "A charge of +1 isn't counted, since its last carriers are probably the band's own, which only so small a cell holds near the defect.", "As the Fermi level rises through the gap, the defect's charge seems to go from +1 to 0, then −1. (+1/0) isn't settled, and came out 0.04 eV above the valence-band top and 1.51 eV below the conduction-band bottom. (0/−1) lies 0.50 eV above the valence-band top and 1.05 eV below the conduction-band bottom.", "Counting from the valence-band top, the study from r²SCAN+rVV10's energies, in the same gap, has (0/−1) at 0.73 eV.", "At a charge of −1, with one unpaired electron and 75% of the atoms' spin on one V, it has 1 Se at 2.39 Å and 1 Ag at 2.56 Å, and one Se atom has moved 1.0 Å away from it. At a charge of 0, it has 1 Se at 2.34 Å and 1 Ag at 2.55 Å, and one Se atom has moved 0.9 Å off its site. At a charge of +1, with one unpaired electron and 42% of the atoms' spin on one Se and one V, it has 1 Se at 2.32 Å and 1 Ag at 2.56 Å, and one Se atom has moved 0.9 Å off its site.", "At a charge of +1 a carrier has a wide orbital, which in so small a cell gains up to 0.10 eV too much by exchange with itself, so it may be bound that much less."], "on_the_method": {"known_error": "This sort of defect wasn't checked systematically, but donors' levels deeper than 0.1 eV were 0.3 eV from measured ones on average, and anion vacancies' 0.5 eV."}}, "run_times": {"this_property": ["Our DFT code, r²SCAN single point, 2 runs (8 atoms): 10 s (54 k-points) and 15 s (196 k-points) on 4 vCPUs (AMD EPYC).", "Our DFT code, r²SCAN single point with band energies, 3 runs (8 atoms, 108 k-points): from 9 s (bands at 8 k-points) to 44 s (bands at 26 k-points) on 4 vCPUs, summing to 85 s.", "Our DFT code, HSE06 single point with band energies (8 atoms, 80 k-points, bands at 3 k-points): 2.4 min on 16 vCPUs (Intel Xeon).", "Our DFT code, r²SCAN single point with band energies (8 atoms, 108 k-points, bands at 4 k-points): 11 s on 4 vCPUs (Intel Xeon).", "Our DFT code, r²SCAN DFPT Γ-point phonons, permittivity and Born charges with their ground state (8 atoms, 108 k-points, further k-points of its own for the field's response): 53 s on 16 vCPUs (Intel Xeon).", "pydefect, finite-size charge corrections, 21 runs: 2 to 3 s each on 4 vCPUs (AMD EPYC), summing to 44 s.", "Its runs, timed or not, include those on the perfect crystal, and the semilocal search for the defect's structures."]}}